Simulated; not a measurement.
{"formula": "SrZnUO5", "space_group": "C2/c", "property": "relaxed structure and formation energy", "method": {"name": "r²SCAN", "program": "dft", "known_error": "On compounds of Pa to Cm in our tests, with or without rVV10, it missed over 50 measured formation enthalpies by 0.07 to 0.08 eV per atom and 147 volumes by 2.2% on average. Its competing phases and elements may have used any of our builds. Put on one zero, their energies agreed within 0.13 meV per atom in nine of ten, but about one magnetic run in fifty ended in another state."}, "notes": ["A learned potential took the relaxation's first steps, and DFT finished it. No distortion of lower symmetry was looked for, except any that an order of spins or orbitals brings, so the crystal may be unstable against one.", "The values with spin–orbit coupling rest on a further run, with no atom moved. All the others leave it out. With Pa to Cm we haven't tested the coupling's effect on the formation energy against measurement, and it can differ much between functionals and between programs.", "The hull is built from a list of measured and predicted phases of these elements, in the same method. Most of those were relaxed by a learned potential and then loosely by DFT, which in a few left the potential's cell as it was.", "In our tests the cohesive energies of Th to Cm missed by up to 1 eV per atom.", "A label such as O1 counts that element's sites, in the structure's order.", "Our list of phases has no other structure of this formula, so none was compared.", "Uranium has no stable isotope, so this crystal is radioactive.", "Where empty 5f levels set the gap, that in r²SCAN can be far narrower than a hybrid functional's, and we haven't tested it against measurement.", "With spin–orbit coupling a gap in r²SCAN is usually too narrow, so it needn't be nearer the real one than the gap without."], "values": {"formation_energy_eV_per_atom": -2.932, "energy_above_hull_meV_per_atom": 65, "cohesive_energy_eV_per_atom": 5.8, "band_gap_eV": 2.01, "gap_is_direct": true, "least_direct_gap_eV": 2.01, "density_g_per_cm3": 6.33, "volume_Å3_per_atom": 15.46, "magnetic_order": "none", "formation_energy_with_spin_orbit_eV_per_atom": -2.966, "band_gap_with_spin_orbit_eV": 1.75, "least_direct_gap_with_spin_orbit_eV": 1.75, "dimensions_of_bonding": 3, "is_polar": false, "nearest_neighbours_Å": {"Zn–O": 1.94, "U–O": 2.02, "Sr–O": 2.46}, "neighbours": {"Sr": "7 O at 2.46 to 2.87 Å", "Zn": "4 O (2 at 1.94 and 2 at 1.97 Å) [ZnO₄ tetrahedron, angles 95 to 115°]", "U": "6 O (2 at 2.02, 2 at 2.09 and 2 at 2.12 Å) [UO₆ octahedron, angles 85 to 95°]", "O1": "2 U at 2.12 Å (139° apart) and 1 Sr at 2.46 Å", "O2": "1 Zn at 1.94 Å, 1 U at 2.09 Å and 2 Sr at 2.60 and 2.87 Å", "O3": "1 Zn at 1.97 Å, 1 U at 2.02 Å and 1 Sr at 2.56 Å"}, "shortest_distances_of_other_pairs_Å": {"Sr–Zn": 3.43, "Zn–U": 3.6, "Sr–U": 3.65, "U–U": 3.98}, "lowest_mixture_of_other_formulas": [{"formula": "SrUO4", "space_group": "R-3m", "share_of_atoms": 0.75, "formation_energy_eV_per_atom": -3.451, "structure_is_from": "the Materials Project"}, {"formula": "ZnO", "space_group": "P6_3mc", "share_of_atoms": 0.25, "formation_energy_eV_per_atom": -1.636, "structure_is_from": "the Materials Project"}], "energy_above_that_mixture_meV_per_atom": 65}, "structure": {"cell": {"a": 7.101, "b": 9.623, "c": 7.966, "beta": 114.67}, "sites": [["Sr", "4e", 0, 0.3319, 0.25], ["Zn", "4e", 0, 0.6888, 0.25], ["U", "4a", 0, 0, 0], ["O", "4e", 0, 0.0767, 0.25], ["O", "8f", 0.1, 0.2001, 0.6006], ["O", "8f", 0.1978, 0.4487, 0.9111]], "relaxed_in": "r²SCAN", "before_relaxation": {"source": "a calculated one from the Alexandria database", "space_group": "C2/c", "cell": {"a": 7.243, "b": 9.716, "c": 8.064, "beta": 115.51}, "sites": [["Sr", "4e", 0, 0.3292, 0.25], ["Zn", "4e", 0, 0.6893, 0.25], ["U", "4a", 0, 0, 0], ["O", "4e", 0, 0.0735, 0.25], ["O", "8f", 0.097, 0.201, 0.5975], ["O", "8f", 0.1998, 0.4511, 0.9063]]}}, "notes_on_the_results": {"notes": ["Through its 7 O, Sr shares edges with 2 Sr, 1 Zn and 4 U, and corners with 4 Zn. Through its 4 O, Zn shares an edge with 1 Sr, and corners with 4 Sr and 4 U. Through its 6 O, U shares edges with 4 Sr, and corners with 4 Zn and 2 U (U–O–U 139°).", "The formation energy is relative to fcc Sr (ferromagnetic in r²SCAN, unlike the real metal; the moments lower that metal by about 8 meV per Sr atom), hcp Zn, α-U and O₂ molecules.", "No moments survive from a start with parallel spins.", "The band gap is direct, at the zone-boundary point k = (0, 1, 0). The conduction bands are as low at the zone-boundary point k = (0.5, 0.5, 0), to within 0.01 eV. Here k is in the reciprocal axes of the conventional cell."]}, "run_times": {"relaxation_and_ground_state": ["The learned potential PET-OMat, first guess at the structure, which DFT may not use (16 atoms): 11 s on 4 vCPUs (AMD EPYC).", "r²SCAN single point, 2 runs (16 atoms): 18 s (30 k-points) and 26 s (45 k-points, spin-polarised) on 4 vCPUs (Intel Xeon).", "r²SCAN single point (16 atoms, 160 k-points): 13 s on 16 vCPUs (Intel Xeon).", "r²SCAN relaxation (16 atoms, 45 k-points, 9 steps): 37 s on 16 vCPUs (Intel Xeon).", "r²SCAN single point with band energies, 2 runs (16 atoms, 45 k-points): 14 s (bands at 52 k-points) and 18 s (bands at 109 k-points) on 16 vCPUs (Intel Xeon).", "r²SCAN single point with band energies (16 atoms, 45 k-points, bands at 33 k-points): 24 s on 4 vCPUs (Intel Xeon).", "r²SCAN+SOC single point with band energies, 2 runs (16 atoms, 30 k-points): 33 s (with a search for the band edges over many further k-points) and 42 s (bands at 12 k-points) on 16 vCPUs (Intel Xeon).", "Together these used 47 vCPU-minutes."]}}